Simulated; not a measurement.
{"formula": "Pb7SnTe8", "space_group": "Fm-3m", "property": "band gap", "method": {"name": "HSE06, without phonons or spin–orbit coupling, but for the values that name the coupling", "program": "dft", "known_error": "In our tests on 56 compounds of Tl, Pb or Bi, HSE06 without spin–orbit coupling missed the measured gap by 0.5 eV on average, and was usually too wide."}, "notes": ["Whether the gap is direct is left open, since the calculated cell is nearly 8 copies of a smaller one, whose bands it folds together.", "The change that spin–orbit coupling makes to the gap is from HSE06 made self-consistent with it.", "In our tests on 16 gaps under 4 eV, HSE06 with the coupling was 0.2 eV narrower than measured on average, and it can be 1 eV narrower in an ionic crystal."], "caution": "Some of these results are doubtful; see the notes after them.", "structure": {"cell": {"a": 12.943}, "sites": [["Pb", "4a", 0, 0, 0], ["Pb", "24d", 0, 0.25, 0.25], ["Sn", "4b", 0.5, 0.5, 0.5], ["Te", "8c", 0.25, 0.25, 0.25], ["Te", "24e", 0.2527, 0, 0]], "relaxed_in": "r²SCAN+rVV10", "starting_structure": "an ordered model of a disordered alloy, made by putting other elements into a structure from the Materials Project or the Crystallography Open Database and relaxing it with the learned potential PET-OMat"}, "values": {"band_gap_eV": 0.73, "gap_type": null, "least_direct_gap_eV": null, "band_gap_with_spin_orbit_eV": 0.0}, "ground_state": {"method": "r²SCAN+rVV10", "program": "dft", "energy_above_hull_meV_per_atom": 2, "band_gap_eV": 0.59, "band_gap_with_spin_orbit_eV": 0.0, "magnetic_order": "none"}, "notes_on_the_results": {"notes": ["With the coupling, any gap is under 0.05 eV."]}, "run_times": {"this_property": ["HSE06 single point with band energies, 2 runs (16 atoms, bands at 1 k-point): 28 s (3×3×3 k-mesh) and 29 s (16 k-points) on 16 vCPUs (AMD EPYC).", "HSE06+SOC single point (16 atoms, 3×3×3 k-mesh): 5.1 min on 32 vCPUs (AMD EPYC).", "Together these used 3.0 vCPU-hours."]}}